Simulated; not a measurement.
{"subject": "Diffusion of O as an interstitial, or on a site beside an interstitial N atom, along the Σ7 (321)[-111] symmetric tilt boundary of TiN (rock salt)", "series": ["Interstitials diffusing along the Σ7 (321)[-111] symmetric tilt boundary of TiN (rock salt), in which the moving element changes", "Diffusion of O as an interstitial, or on a site beside an interstitial N atom, along grain boundaries of TiN (rock salt), in which the boundary changes"], "method": "Plane-wave PAW r²SCAN, at a cutoff of 540 eV, with no spin–orbit coupling, zero-point energy, tunnelling or entropy. The periodic cell has 264 sites and one defect, 9.5 Å from its images. Its size is fixed, as are the atoms at its second boundary, 12.9 Å away. The perfect crystal's cell has 128 sites, and meshes that are about as dense. A learned potential proposed the defect's forms and the hops between them, some of several atoms at once, within about 4.5 Å of the boundary. An optimiser of ours then relaxed on r²SCAN's forces the forms that might be lowest, and the forms and saddles of the lowest routes, aiming at 0.03 eV/Å, on 4 k-points and with a Gaussian smearing of 0.25 eV. Those runs had no spin. It passed by those of the host's hops that the potential, corrected by the case's DFT results, put about 0.3 eV or more under their route's top. Hops in which atoms pass from site to site in a ring round the cell were left out. Each relaxed hop was traced from end to end, in steps that move no atom by more than about 1 Å, so a short one may have no points but its ends and its top. No frequencies were calculated. Each energy is a single point on 22 k-points, with a search for lower electronic states, extrapolated from a smearing of 0.15 eV. There the program solves a few k-points and interpolates to the rest, and the search's trials take a coarser mesh. The other methods are such single points on r²SCAN's deciding structures, on 22 k-points, scaled to their own volume of TiN: PBEsol (510 eV, lengths × 0.9931) and RPBE (510 eV, lengths × 1.01). Lengths, charges and moments are r²SCAN's. A route is a chain of hops that carries O on without end, at least partly along the named direction, and its migration barrier is its highest point over that defect's lowest form. A guest and its vacancy or extra atom travel together, within about half the cell's width, so routes on which they part are left out. Of the host's atoms only N was sent from site to site, so forms and routes with antisites weren't sought, though any that turned up count. They could raise or lower the barrier. Each migration barrier counts from the lowest state in its own cell, so where the boundary binds the mover it can have a higher one than the crystal and still carry more.", "known_errors": "In random cases without a gap, a second search, twice as hard and on another potential, changed the easiest direction's value by 0.03 eV on average (2% of the mean value), and by over 0.1 eV in 4 of 32, and the other direction's by 0.02 eV on average (1% of the mean value), and by over 0.1 eV in 3 of 32. In tests, mostly of metals' grain boundaries, a new search in a cell of about twice the area changed the easiest direction's value by 0.15 eV on average (8% of the mean value), and by over 0.1 eV in 7 of 12, and the other direction's by 0.13 eV on average (6% of the mean value), and by over 0.1 eV in 3 of 11. One ordered boundary or interface at 0 K isn't a real one, which is more disordered and has many routes.", "lab_check": "Too few measurements could be compared to pass or fail our migration barriers in conducting compounds. The mean error of r²SCAN was 1.56 eV for 3 loosely measured activation energies of guests in films of TiN (205% of their size, with all of ours too high). Such measurements disagree widely, and a film may have open gaps between its grains.", "clean_boundary": {"method": "r²SCAN", "crystal": "rock salt", "sigma": 7, "disorientation_deg": 38.21, "energy_J_m2": 2.45, "excess_volume_A": 0.44, "work_of_separation_J_m2": 2.92, "roomiest_hole_radius_A": 1.97, "roomiest_hole_radius_in_the_bulk_A": 1.83, "repeat_in_coincidence_cells": 1, "found_by": "A search of 1,508 trials on interatomic potentials, ranked by the learned PET-MAD, varied the grains' slide, the boundary's number of atoms and its repeat, at the crystal's composition. r²SCAN relaxed the lowest candidates, and this is the lowest of those that ended soundly, or the simplest that ties with it. Another form lies within 3% of its energy."}, "in_the_perfect_crystal": [{"defect": "O as an interstitial, or on a site beside an interstitial N atom", "searched": {"PET-MAD": {"starts": 62, "forms": 8, "paths": 339}, "r²SCAN": {"forms": 6, "paths": 11, "further_tops_looked_at": 10}}, "forms": [{"form": "A", "O": {"neighbours_A": {"Ti": [1.89, 1.89, 1.89, 1.89], "N": [2.14, 2.14, 2.14, 2.14]}, "next_atom_beyond_those_A": 3.5, "Voronoi_volume_A3": 6.9, "from_the_nearest_N_site_A": 1.83, "Bader_charge_e": -1.13}, "over_the_lowest_form_eV": {"r²SCAN": 0.0}}, {"form": "B", "O": {"neighbours_A": {"Ti": [1.98, 1.98, 1.98], "N": [2.18]}, "next_atom_beyond_those_A": 2.53, "Voronoi_volume_A3": 9.9, "from_the_nearest_N_site_A": 0.5, "Bader_charge_e": -1.33}, "N_atom_farthest_off_a_site": {"neighbours_A": {"Ti": [1.87, 1.87, 1.87, 1.91], "N": [2.18, 2.18, 2.18], "O": [2.18]}, "next_atom_beyond_those_A": 3.41, "Voronoi_volume_A3": 7.1, "from_the_nearest_N_site_A": 1.68}, "O_to_that_A": 2.18, "host_atoms_well_off_their_sites": 1, "over_the_lowest_form_eV": {"r²SCAN": 0.58}}], "main_hops": [{"hop": 1, "between_forms": ["A", "B"], "atoms_that_move_A": [["N", 1.37], ["O", 1.33]], "O_at_the_top": {"neighbours_A": {"Ti": [1.89, 1.89, 1.89, 2.34], "N": [2.2, 2.33, 2.33, 2.33]}, "next_atom_beyond_those_A": 3.02, "Voronoi_volume_A3": 8.7, "Bader_charge_e": -1.22}, "top_over_its_two_ends_eV": {"r²SCAN": [1.3, 0.73]}, "top_over_the_lowest_form_eV": {"r²SCAN": 1.3}}, {"hop": 2, "between_forms": ["B", "one that isn't listed"], "atoms_that_move_A": [["N", 1.59]], "N_at_the_top": {"neighbours_A": {"Ti": [1.87, 1.87, 1.87, 2.33], "O": [2.2], "N": [2.38, 2.38, 2.38]}, "next_atom_beyond_those_A": 3.0, "Voronoi_volume_A3": 8.7, "Bader_charge_e": -1.39}, "top_over_the_lowest_form_eV": {"r²SCAN": 1.3}}], "lowest_route_in_any_direction": {"hops_in_a_repeat": 4, "repeat_A": 3.0, "highest_hop": 2, "migration_barrier_eV": {"r²SCAN": 1.3, "RPBE": 1.1}}}], "at_the_boundary": [{"defect": "O as an interstitial, or on a site beside an interstitial N atom", "searched": {"PET-MAD": {"starts": 277, "forms": 214, "paths": 906}, "r²SCAN": {"forms": 16, "paths": 7, "further_tops_looked_at": 6}}, "forms": [{"form": "A", "O": {"height_A": 0.01, "neighbours_A": {"Ti": [1.94, 1.95, 1.95, 2.02]}, "next_atom_beyond_those_A": 2.48, "Voronoi_volume_A3": 9.4, "from_the_nearest_N_site_A": 2.33, "Bader_charge_e": -1.27}, "over_the_lowest_form_eV": {"r²SCAN": 0.0}}, {"form": "B", "O": {"height_A": 0.02, "neighbours_A": {"Ti": [1.94, 1.94, 1.95, 2.02]}, "next_atom_beyond_those_A": 2.49, "Voronoi_volume_A3": 9.4, "from_the_nearest_N_site_A": 2.34, "Bader_charge_e": -1.27}, "over_the_lowest_form_eV": {"r²SCAN": 0.07}}, {"form": "C", "O": {"height_A": 0.02, "neighbours_A": {"Ti": [1.94, 1.94, 1.95, 2.02]}, "next_atom_beyond_those_A": 2.5, "Voronoi_volume_A3": 9.4, "from_the_nearest_N_site_A": 2.34, "Bader_charge_e": -1.27}, "over_the_lowest_form_eV": {"r²SCAN": 0.11}}, {"form": "D", "O": {"height_A": 1.36, "neighbours_A": {"Ti": [2.04, 2.05, 2.11, 2.12]}, "next_atom_beyond_those_A": 2.5, "Voronoi_volume_A3": 10.9, "from_the_nearest_N_site_A": 0.13, "Bader_charge_e": -1.35}, "N_atom_farthest_off_a_site": {"height_A": 0.03, "neighbours_A": {"Ti": [1.89, 1.93, 1.94, 1.96]}, "next_atom_beyond_those_A": 2.51, "Voronoi_volume_A3": 9.2, "from_the_nearest_N_site_A": 2.34}, "O_to_that_A": 2.7, "host_atoms_well_off_their_sites": 1, "over_the_lowest_form_eV": {"r²SCAN": 0.79}}, {"form": "E", "O": {"height_A": 0.03, "neighbours_A": {"Ti": [1.91, 1.96, 2.14, 2.16], "N": [2.34, 2.42, 2.46, 2.46, 2.47]}, "next_atom_beyond_those_A": 3.22, "Voronoi_volume_A3": 9.7, "from_the_nearest_N_site_A": 1.51, "Bader_charge_e": -1.2, "moment_muB": 0.0}, "host_atoms_well_off_their_sites": 1, "over_the_lowest_form_eV": {"r²SCAN": 2.3}}], "main_hops": [{"hop": 1, "between_forms": ["E", "D"], "atoms_that_move_A": [["N", 2.6], ["O", 2.35], ["N", 0.94]], "O_at_the_top": {"height_A": 0.31, "neighbours_A": {"Ti": [1.95, 1.98, 2.0]}, "next_atom_beyond_those_A": 2.41, "Voronoi_volume_A3": 10.7, "Bader_charge_e": -1.21, "moment_muB": 0.0}, "top_over_its_two_ends_eV": {"r²SCAN": [1.69, 3.2]}, "top_over_the_lowest_form_eV": {"r²SCAN": 3.99}}], "lowest_route_along_[-111]": {"hops_in_a_repeat": 7, "repeat_A": {"[-111]": 2.44, "[1-45]": 4.57}, "highest_hop": 1, "migration_barrier_eV": {"r²SCAN": 3.99, "PBEsol": 3.77, "RPBE": 3.5}}, "lowest_route_along_[1-45]": {"hops_in_a_repeat": 7, "repeat_A": {"[-111]": 2.44, "[1-45]": 4.57}, "highest_hop": 1, "migration_barrier_eV": {"r²SCAN": 3.99, "PBEsol": 3.77, "RPBE": 3.5}}}], "result": {"in the perfect crystal": {"migration_barrier_eV": {"r²SCAN": 1.3, "RPBE": 1.1}}, "along [-111]": {"migration_barrier_eV": {"r²SCAN": 3.99, "PBEsol": 3.77, "RPBE": 3.5}}, "along [1-45]": {"migration_barrier_eV": {"r²SCAN": 3.99, "PBEsol": 3.77, "RPBE": 3.5}}, "segregation_energy_eV_negative_if_bound": {"r²SCAN": -5.75, "PBEsol": -5.58, "RPBE": -5.33}, "easiest_top_over_the_lowest_state_in_the_perfect_crystal_eV": {"r²SCAN": -1.76, "PBEsol": -1.82, "RPBE": -1.84}, "easiest_direction_less_the_perfect_crystal_eV": {"r²SCAN": 2.68, "PBEsol": 2.38, "RPBE": 2.4}, "with_the_segregation_energy_counted": {"about": "That difference plus the segregation energy is the change in the activation energy of the flux that this defect carries, while it's dilute and in equilibrium with the perfect crystal. A strongly bound one soon fills its sites, and then gains less. Another defect may carry more.", "easiest_direction_less_the_perfect_crystal_eV": {"r²SCAN": -3.07, "PBEsol": -3.2, "RPBE": -2.94}, "agreement": "The methods agree on the sign. In r²SCAN, PBEsol and RPBE that flux has a lower activation energy along the boundary. They span 0.26 eV, or 8% of the largest."}, "log10_rates": {"about": "The common logarithm of (kT/h) exp(−E/kT), per second, with that migration barrier as E. The prefactor is assumed, and entropies and correlation are left out, so it may be off by a few powers of ten. It's for a defect that is already there.", "at_100_C": {"easiest direction": {"r²SCAN": -41.0, "PBEsol": -38.0, "RPBE": -34.4, "spread": 6.6}, "perfect crystal": {"r²SCAN": -4.7, "RPBE": -2.0}}, "at_400_C": {"easiest direction": {"r²SCAN": -16.7, "PBEsol": -15.1, "RPBE": -13.1, "spread": 3.6}, "perfect crystal": {"r²SCAN": 3.4, "RPBE": 4.9}}}}, "structures": {"of": "O as an interstitial, or on a site beside an interstitial N atom, at the boundary, relaxed in r²SCAN", "cell_A": [[9.7738, -4.5713, 0.0], [2.4435, 9.1426, 0.0], [0.0, 0.0, 25.7566]], "boundary_at_z_A": 12.88, "symbols": "Ti Ti Ti Ti Ti Ti Ti Ti Ti Ti Ti Ti Ti Ti Ti Ti Ti Ti N N N N N N N N N N N N N N N N N N Ti Ti Ti Ti Ti Ti Ti Ti Ti Ti Ti Ti Ti Ti Ti Ti Ti Ti Ti Ti Ti Ti Ti Ti Ti Ti Ti Ti Ti Ti Ti Ti Ti Ti Ti Ti Ti Ti Ti Ti Ti Ti Ti Ti Ti Ti Ti Ti Ti Ti Ti Ti Ti Ti Ti Ti Ti Ti Ti Ti Ti Ti Ti Ti Ti Ti Ti Ti Ti Ti Ti Ti Ti Ti Ti Ti Ti Ti Ti Ti Ti Ti Ti Ti Ti Ti Ti Ti Ti Ti Ti Ti Ti Ti Ti Ti Ti Ti Ti Ti Ti Ti Ti Ti Ti Ti Ti Ti Ti Ti Ti Ti Ti Ti N N N N N N N N N N N N N N N N N N N N N N N N N N N N N N N N N N N N N N N N N N N N N N N N N N N N N N N N N N N N N N N N N N N N N N N N N N N N N N N N N N N N N N N N N N N N N N N N N N N N N N N N N N N N N N N N N N O", "lowest_form_A": [[2.5, 2.85, 1.23], [0.11, 4.41, 1.47], [0.14, 4.35, 24.16], [2.49, 2.67, 24.47], [2.75, 5.68, 25.68], [2.63, 8.56, 25.68], [9.83, 2.85, 1.23], [7.44, 4.41, 1.47], [7.47, 4.35, 24.16], [9.82, 2.67, 24.47], [10.08, 5.68, 25.68], [9.96, 8.56, 25.68], [7.38, 7.42, 1.23], [5.0, 8.98, 1.47], [5.02, 8.92, 24.16], [7.38, 7.24, 24.47], [7.64, 10.25, 25.68], [7.51, 13.14, 25.68], [-1.25, 2.78, 1.19], [3.69, 4.46, 1.52], [3.72, 4.38, 24.13], [-1.21, 2.72, 24.5], [-1.03, 5.62, 25.43], [1.4, 4.03, 25.71], [6.08, 2.78, 1.19], [11.02, 4.46, 1.52], [11.05, 4.38, 24.13], [6.12, 2.72, 24.5], [6.3, 5.62, 25.43], [8.72, 4.03, 25.71], [3.64, 7.35, 1.19], [8.58, 9.03, 1.52], [8.61, 8.95, 24.13], [3.68, 7.29, 24.5], [3.85, 10.19, 25.43], [6.28, 8.6, 25.71], [-0.12, 1.53, 2.19], [2.42, 7.71, 2.74], [2.38, 4.82, 3.24], [-0.07, 6.41, 3.88], [-0.02, 3.49, 4.37], [-0.03, 0.52, 4.99], [2.42, 6.73, 5.56], [2.42, 3.8, 6.09], [-0.06, 5.44, 6.68], [-0.04, 2.5, 7.19], [2.4, 8.71, 7.8], [2.39, 5.79, 8.38], [2.43, 2.84, 8.88], [-0.04, 4.42, 9.51], [-0.05, 1.52, 10.0], [2.4, 7.7, 10.73], [2.32, 4.81, 11.24], [-0.05, 6.48, 11.58], [-0.37, 3.61, 12.74], [-0.2, 0.65, 12.81], [-0.06, 6.27, 14.12], [2.34, 4.74, 14.4], [2.56, 7.6, 15.1], [0.0, 1.42, 15.68], [0.06, 4.32, 16.16], [2.51, 2.73, 16.8], [2.47, 5.64, 17.28], [2.48, 8.61, 17.9], [0.02, 2.41, 18.47], [0.02, 5.34, 19.01], [2.5, 3.71, 19.61], [2.48, 6.64, 20.1], [0.04, 0.44, 20.71], [0.06, 3.37, 21.29], [0.02, 6.3, 21.79], [2.49, 4.74, 22.46], [2.48, 7.62, 22.92], [0.02, 1.45, 23.62], [7.21, 1.53, 2.19], [9.75, 7.71, 2.74], [9.71, 4.82, 3.24], [7.26, 6.41, 3.88], [7.31, 3.49, 4.37], [7.3, 0.52, 4.99], [9.75, 6.73, 5.56], [9.75, 3.8, 6.1], [7.28, 5.43, 6.69], [7.29, 2.5, 7.2], [9.72, 8.7, 7.8], [9.71, 5.78, 8.38], [9.76, 2.85, 8.89], [7.28, 4.41, 9.56], [7.29, 1.52, 10.02], [9.72, 7.7, 10.71], [9.63, 4.8, 11.28], [7.27, 6.48, 11.58], [7.0, 3.48, 12.8], [7.09, 0.6, 12.79], [7.26, 6.28, 14.11], [9.65, 4.72, 14.33], [9.88, 7.6, 15.1], [7.36, 1.41, 15.63], [7.4, 4.31, 16.13], [9.85, 2.72, 16.78], [9.79, 5.64, 17.27], [9.81, 8.61, 17.89], [7.36, 2.41, 18.45], [7.35, 5.34, 19.0], [9.82, 3.71, 19.6], [9.81, 6.64, 20.1], [7.38, 0.44, 20.71], [7.39, 3.37, 21.28], [7.35, 6.3, 21.79], [9.82, 4.74, 22.45], [9.81, 7.62, 22.92], [7.35, 1.45, 23.62], [4.77, 6.1, 2.19], [7.31, 12.28, 2.74], [7.27, 9.39, 3.24], [4.82, 10.98, 3.88], [4.86, 8.06, 4.37], [4.86, 5.1, 4.99], [7.31, 11.3, 5.55], [7.31, 8.37, 6.1], [4.84, 10.0, 6.68], [4.85, 7.07, 7.2], [7.28, 13.28, 7.8], [7.27, 10.35, 8.38], [7.31, 7.41, 8.89], [4.84, 8.98, 9.54], [4.84, 6.11, 10.02], [7.32, 12.28, 10.7], [7.18, 9.38, 11.27], [4.87, 11.08, 11.56], [4.55, 8.04, 12.78], [4.7, 5.16, 12.79], [4.8, 10.81, 14.15], [7.2, 9.3, 14.35], [7.45, 12.18, 15.1], [4.91, 5.99, 15.64], [4.96, 8.88, 16.16], [7.4, 7.3, 16.78], [7.36, 10.21, 17.28], [7.36, 13.19, 17.9], [4.91, 6.98, 18.46], [4.91, 9.91, 19.01], [7.38, 8.28, 19.59], [7.37, 11.21, 20.11], [4.93, 5.01, 20.71], [4.94, 7.94, 21.29], [4.91, 10.88, 21.8], [7.37, 9.31, 22.46], [7.37, 12.2, 22.92], [4.91, 6.02, 23.62], [1.2, 6.07, 2.15], [1.18, 3.14, 2.72], [-1.24, 4.79, 3.25], [3.64, 6.41, 3.85], [3.62, 3.48, 4.41], [1.18, 5.11, 4.97], [1.18, 2.17, 5.54], [-1.26, 3.8, 6.1], [3.63, 5.44, 6.68], [1.19, 7.07, 7.22], [1.18, 4.14, 7.79], [1.19, 1.19, 8.35], [-1.28, 2.83, 8.93], [3.62, 4.46, 9.5], [1.17, 6.1, 10.03], [1.19, 3.18, 10.51], [-1.29, 4.76, 11.25], [3.64, 6.44, 11.61], [1.04, 5.1, 12.82], [3.68, 6.35, 14.07], [-1.25, 4.65, 14.37], [1.3, 3.06, 15.2], [1.26, 6.0, 15.62], [3.69, 4.35, 16.16], [-1.21, 2.73, 16.76], [-1.18, 5.66, 17.32], [1.26, 4.03, 17.89], [1.26, 6.97, 18.45], [3.7, 5.34, 19.0], [-1.18, 3.71, 19.59], [1.25, 2.08, 20.13], [1.26, 5.01, 20.71], [1.25, 7.95, 21.26], [3.72, 6.32, 21.84], [-1.17, 4.69, 22.42], [1.26, 3.05, 22.94], [1.29, 5.99, 23.53], [8.53, 6.07, 2.15], [8.51, 3.14, 2.72], [6.09, 4.79, 3.26], [10.97, 6.41, 3.85], [10.95, 3.48, 4.42], [8.52, 5.11, 4.97], [8.51, 2.18, 5.54], [6.08, 3.8, 6.1], [10.95, 5.43, 6.68], [8.52, 7.07, 7.22], [8.51, 4.13, 7.81], [8.52, 1.2, 8.36], [6.06, 2.83, 8.92], [10.94, 4.45, 9.52], [8.5, 6.09, 10.04], [8.49, 3.16, 10.62], [6.04, 4.78, 11.24], [10.94, 6.43, 11.58], [10.8, 3.52, 12.51], [8.36, 5.11, 12.82], [10.97, 6.32, 14.11], [6.07, 4.68, 14.4], [8.58, 3.06, 15.05], [8.59, 5.99, 15.61], [11.01, 4.34, 16.16], [6.13, 2.73, 16.75], [6.15, 5.66, 17.31], [8.59, 4.03, 17.87], [8.59, 6.96, 18.45], [11.03, 5.34, 19.0], [6.15, 3.71, 19.59], [8.58, 2.08, 20.12], [8.6, 5.01, 20.71], [8.59, 7.95, 21.26], [11.04, 6.32, 21.84], [6.16, 4.7, 22.42], [8.6, 3.06, 22.94], [8.62, 5.99, 23.52], [6.08, 10.64, 2.15], [6.07, 7.71, 2.72], [3.65, 9.36, 3.26], [8.53, 10.98, 3.85], [8.51, 8.05, 4.42], [6.07, 9.68, 4.97], [6.07, 6.74, 5.54], [3.63, 8.38, 6.1], [8.52, 10.0, 6.68], [6.08, 11.64, 7.2], [6.06, 8.7, 7.8], [6.07, 5.77, 8.36], [3.61, 7.41, 8.93], [8.49, 9.03, 9.51], [6.08, 10.67, 10.0], [6.04, 7.74, 10.62], [3.6, 9.33, 11.22], [8.53, 11.02, 11.61], [8.34, 8.11, 12.53], [5.91, 9.71, 12.83], [8.56, 10.94, 14.07], [3.63, 9.21, 14.43], [6.14, 7.64, 15.06], [6.15, 10.57, 15.64], [8.57, 8.92, 16.15], [3.69, 7.3, 16.76], [3.71, 10.22, 17.33], [6.15, 8.6, 17.89], [6.16, 11.54, 18.46], [8.59, 9.9, 19.0], [3.71, 8.28, 19.59], [6.14, 6.65, 20.12], [6.16, 9.58, 20.71], [6.14, 12.52, 21.26], [8.6, 10.89, 21.84], [3.72, 9.26, 22.42], [6.15, 7.62, 22.94], [6.18, 10.56, 23.53], [3.52, 3.55, 12.44], [1.02, 2.26, 12.87]], "top_of_the_easiest_route_A": [[2.5, 2.85, 1.23], [0.11, 4.41, 1.47], [0.14, 4.35, 24.16], [2.49, 2.67, 24.47], [2.75, 5.68, 25.68], [2.63, 8.56, 25.68], [9.83, 2.85, 1.23], [7.44, 4.41, 1.47], [7.47, 4.35, 24.16], [9.82, 2.67, 24.47], [10.08, 5.68, 25.68], [9.96, 8.56, 25.68], [7.38, 7.42, 1.23], [5.0, 8.98, 1.47], [5.02, 8.92, 24.16], [7.38, 7.24, 24.47], [7.64, 10.25, 25.68], [7.51, 13.14, 25.68], [-1.25, 2.78, 1.19], [3.69, 4.46, 1.52], [3.72, 4.38, 24.13], [-1.21, 2.72, 24.5], [-1.03, 5.62, 25.43], [1.4, 4.03, 25.71], [6.08, 2.78, 1.19], [11.02, 4.46, 1.52], [11.05, 4.38, 24.13], [6.12, 2.72, 24.5], [6.3, 5.62, 25.43], [8.72, 4.03, 25.71], [3.64, 7.35, 1.19], [8.58, 9.03, 1.52], [8.61, 8.95, 24.13], [3.68, 7.29, 24.5], [3.85, 10.19, 25.43], [6.28, 8.6, 25.71], [-0.1, 1.53, 2.18], [2.42, 7.72, 2.74], [2.39, 4.83, 3.24], [-0.05, 6.41, 3.88], [-0.01, 3.49, 4.37], [-0.02, 0.52, 4.99], [2.44, 6.74, 5.56], [2.44, 3.81, 6.1], [-0.02, 5.44, 6.68], [-0.03, 2.51, 7.18], [2.43, 8.71, 7.8], [2.42, 5.78, 8.42], [2.45, 2.86, 8.88], [-0.04, 4.45, 9.51], [-0.04, 1.58, 10.0], [2.49, 7.84, 10.62], [2.23, 4.69, 11.25], [-0.09, 6.42, 11.59], [-0.36, 3.46, 12.84], [-0.09, 0.58, 12.78], [-0.09, 6.35, 14.11], [2.29, 4.72, 14.32], [2.51, 7.58, 15.07], [-0.01, 1.4, 15.65], [0.03, 4.31, 16.13], [2.49, 2.73, 16.79], [2.44, 5.64, 17.28], [2.45, 8.6, 17.89], [0.0, 2.4, 18.46], [0.0, 5.33, 19.0], [2.48, 3.71, 19.6], [2.46, 6.64, 20.1], [0.03, 0.44, 20.71], [0.04, 3.37, 21.29], [0.01, 6.3, 21.79], [2.48, 4.73, 22.46], [2.48, 7.62, 22.92], [0.02, 1.45, 23.61], [7.22, 1.53, 2.19], [9.75, 7.71, 2.74], [9.72, 4.82, 3.24], [7.28, 6.4, 3.88], [7.32, 3.49, 4.37], [7.31, 0.52, 4.99], [9.76, 6.74, 5.55], [9.77, 3.81, 6.11], [7.31, 5.44, 6.66], [7.32, 2.51, 7.2], [9.76, 8.7, 7.78], [9.75, 5.75, 8.39], [9.8, 2.81, 8.92], [7.31, 4.39, 9.54], [7.29, 1.51, 10.02], [9.75, 7.69, 10.72], [9.61, 4.76, 11.36], [7.22, 6.49, 11.58], [6.99, 3.42, 12.79], [7.13, 0.55, 12.8], [7.26, 6.24, 14.14], [9.64, 4.66, 14.32], [9.86, 7.58, 15.09], [7.33, 1.38, 15.65], [7.36, 4.31, 16.16], [9.81, 2.73, 16.79], [9.76, 5.65, 17.27], [9.78, 8.6, 17.89], [7.34, 2.4, 18.46], [7.33, 5.34, 19.0], [9.81, 3.71, 19.6], [9.8, 6.64, 20.1], [7.36, 0.43, 20.71], [7.37, 3.36, 21.29], [7.34, 6.31, 21.79], [9.81, 4.73, 22.45], [9.81, 7.62, 22.92], [7.35, 1.45, 23.62], [4.77, 6.1, 2.19], [7.31, 12.29, 2.74], [7.27, 9.4, 3.24], [4.83, 10.98, 3.88], [4.88, 8.06, 4.37], [4.87, 5.1, 5.0], [7.32, 11.31, 5.54], [7.32, 8.37, 6.07], [4.86, 10.02, 6.64], [4.86, 7.07, 7.24], [7.3, 13.3, 7.84], [7.31, 10.36, 8.35], [7.35, 7.41, 8.86], [4.9, 9.03, 9.49], [4.91, 6.11, 10.12], [7.31, 12.26, 10.71], [7.18, 9.38, 11.28], [4.83, 11.0, 11.56], [4.7, 7.94, 13.35], [4.76, 5.03, 12.89], [4.82, 10.88, 14.1], [7.22, 9.33, 14.35], [7.43, 12.14, 15.13], [4.88, 5.93, 15.7], [4.91, 8.92, 16.19], [7.34, 7.32, 16.77], [7.34, 10.21, 17.29], [7.34, 13.17, 17.93], [4.89, 6.96, 18.46], [4.89, 9.9, 19.01], [7.36, 8.27, 19.59], [7.35, 11.21, 20.11], [4.92, 5.01, 20.71], [4.93, 7.94, 21.29], [4.89, 10.87, 21.8], [7.37, 9.3, 22.46], [7.37, 12.19, 22.92], [4.91, 6.02, 23.62], [1.2, 6.07, 2.15], [1.19, 3.14, 2.72], [-1.23, 4.79, 3.25], [3.65, 6.41, 3.86], [3.64, 3.48, 4.42], [1.2, 5.12, 4.97], [1.19, 2.18, 5.54], [-1.24, 3.81, 6.08], [3.64, 5.44, 6.7], [1.22, 7.07, 7.23], [1.2, 4.15, 7.8], [1.21, 1.22, 8.31], [-1.27, 2.85, 8.91], [3.64, 4.46, 9.54], [1.24, 6.12, 10.11], [1.17, 3.17, 10.58], [-1.29, 4.76, 11.24], [5.14, 6.7, 12.03], [3.41, 3.49, 12.54], [1.02, 5.09, 12.82], [3.67, 6.18, 14.14], [-1.28, 4.66, 14.4], [1.23, 3.07, 15.06], [1.23, 5.98, 15.61], [3.67, 4.32, 16.2], [-1.23, 2.73, 16.75], [-1.2, 5.65, 17.32], [1.23, 4.02, 17.88], [1.24, 6.96, 18.45], [3.68, 5.33, 19.01], [-1.2, 3.71, 19.59], [1.24, 2.07, 20.12], [1.25, 5.01, 20.71], [1.24, 7.95, 21.26], [3.71, 6.31, 21.84], [-1.18, 4.69, 22.42], [1.26, 3.05, 22.94], [1.28, 5.99, 23.52], [8.54, 6.07, 2.15], [8.52, 3.14, 2.72], [6.1, 4.79, 3.26], [10.99, 6.4, 3.84], [10.97, 3.48, 4.42], [8.53, 5.11, 4.97], [8.53, 2.18, 5.54], [6.08, 3.81, 6.11], [10.98, 5.44, 6.68], [8.56, 7.06, 7.2], [8.54, 4.13, 7.81], [8.53, 1.2, 8.35], [6.08, 2.83, 8.93], [10.97, 4.45, 9.53], [8.52, 6.08, 10.05], [8.5, 3.14, 10.6], [6.12, 4.62, 11.24], [11.0, 6.43, 11.61], [10.19, 3.38, 12.88], [8.33, 5.18, 12.83], [11.01, 6.32, 14.07], [6.08, 4.63, 14.44], [8.53, 3.05, 15.12], [8.56, 5.99, 15.63], [10.98, 4.34, 16.15], [6.12, 2.71, 16.77], [6.13, 5.65, 17.34], [8.57, 4.02, 17.89], [8.57, 6.96, 18.44], [11.01, 5.33, 19.0], [6.14, 3.7, 19.6], [8.57, 2.07, 20.12], [8.59, 5.01, 20.71], [8.57, 7.95, 21.26], [11.03, 6.31, 21.83], [6.15, 4.69, 22.42], [8.59, 3.05, 22.94], [8.62, 5.99, 23.52], [6.09, 10.64, 2.15], [6.07, 7.71, 2.72], [3.66, 9.36, 3.26], [8.54, 10.98, 3.85], [8.53, 8.05, 4.4], [6.09, 9.69, 4.96], [6.08, 6.74, 5.55], [3.65, 8.38, 6.09], [8.53, 10.01, 6.67], [6.1, 11.65, 7.21], [6.1, 8.72, 7.75], [6.09, 5.76, 8.38], [3.66, 7.41, 8.98], [8.54, 9.03, 9.48], [6.09, 10.68, 10.02], [6.22, 7.85, 10.36], [3.62, 9.51, 11.0], [8.54, 10.97, 11.6], [8.34, 8.1, 12.49], [5.93, 9.67, 12.84], [8.57, 10.92, 14.07], [3.62, 9.31, 14.54], [6.06, 7.63, 15.0], [6.13, 10.56, 15.63], [8.54, 8.91, 16.15], [3.66, 7.3, 16.76], [3.68, 10.23, 17.33], [6.12, 8.6, 17.89], [6.13, 11.53, 18.46], [8.57, 9.9, 19.01], [3.69, 8.28, 19.59], [6.12, 6.64, 20.13], [6.14, 9.58, 20.71], [6.13, 12.52, 21.26], [8.59, 10.88, 21.84], [3.71, 9.26, 22.42], [6.15, 7.62, 22.94], [6.17, 10.56, 23.52], [2.86, 7.85, 12.57]]}, "run_times": ["search for forms and paths on the learned potential PET-MAD, 2 runs (129 to 265 atoms): 39 to 13,298 s each on 16 vCPUs (AMD EPYC).", "r²SCAN relaxations of forms, paths and saddles in the DFT code, 22 runs (129 to 265 atoms): 9 to 122 s each on one H100.", "force constants on the learned potential PET-MAD, from which DFT's optimiser starts, 13 runs (129 to 265 atoms): 26 to 485 s each on 8 vCPUs (AMD EPYC, Intel Xeon).", "search for forms and paths on the learned potential PET-MAD, 29 runs (129 to 265 atoms): 2 to 4,631 s each on 8 vCPUs (AMD EPYC, Intel Xeon).", "r²SCAN single point, with a search for lower electronic states, in the DFT code, 11 runs (129 to 265 atoms): 31 to 206 s each on one H100.", "PBEsol stresses of the perfect crystal, for its lattice, in the DFT code (2 atoms): 5 s on 16 vCPUs (AMD EPYC).", "PBEsol single point, with a search for lower electronic states, in the DFT code, 6 runs (129 to 265 atoms): 20 to 52 s each on one H100.", "RPBE stresses of the perfect crystal, for its lattice, in the DFT code (2 atoms): 5 s on 16 vCPUs (AMD EPYC).", "RPBE single point, with a search for lower electronic states, in the DFT code, 6 runs (129 to 265 atoms): 21 to 48 s each on one H100.", "r²SCAN relaxations of forms, paths and saddles in the DFT code, 22 runs (129 atoms): 219 to 8,029 s each on 8 vCPUs (AMD EPYC 9755, Intel Xeon).", "r²SCAN single point, with a search for lower electronic states, in the DFT code (128 atoms): 276 s on 16 vCPUs (AMD EPYC).", "PBEsol single point, with a search for lower electronic states, in the DFT code (128 atoms): 163 s on 16 vCPUs (AMD EPYC).", "RPBE single point, with a search for lower electronic states, in the DFT code (128 atoms): 169 s on 16 vCPUs (AMD EPYC)."]}